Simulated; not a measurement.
{"formula": "VRuRhAl", "space_group": "F-43m", "property": "plasma frequency and Fermi velocity", "method": {"name": "r²SCAN", "program": "The DFT code and BoltzTraP2 26.3.1", "known_error": "In our tests on 28 metals, its plasma frequencies missed the measured ones by 13% in the median and were mostly too high, most of all in the magnets Fe and FeSn, at 1.7 and 2.6 times the measured."}, "notes": ["BoltzTraP2 interpolated the bands from 145 irreducible k-points. The sums over the Fermi surface are at 300 K, without spin–orbit coupling. The plasma frequency is Drude's, unscreened. All electrons are taken to have one mean free path λ, which isn't calculated. Correlations that make electrons heavier are left out.", "These are the figures of the magnetic order that is given, and can change much with that order.", "The remaining notes are on the crystal's structure and ground state.", "r²SCAN can give a metal moments that are too large, or that the real one lacks, and can choose the wrong order."], "structure": {"cell": {"a": 5.982}, "sites": [["V", "4a", 0, 0, 0], ["Ru", "4c", 0.25, 0.25, 0.25], ["Rh", "4d", 0.75, 0.75, 0.75], ["Al", "4b", 0.5, 0.5, 0.5]], "relaxed_in": "r²SCAN", "starting_structure": "a calculated one from the Alexandria database"}, "values": {"plasma_frequency_eV": 1.94, "rms_fermi_velocity_1e5_m_per_s": 1.46, "resistivity_times_mean_free_path_1e-16_ohm_m2": 20.3, "spin_polarisation_of_current_percent": 95}, "ground_state": {"method": "r²SCAN", "program": "dft", "energy_above_hull_meV_per_atom": 58, "magnetic_order": "ferromagnetic"}, "notes_on_the_results": {"notes": ["The mean plasma frequency is 1.91 eV for the majority spin and 0.31 eV for the minority spin, which add in squares. In these sums the two spins have 0.89 and 0.01 states per eV and atom, with root-mean-square velocities of 1.45 and 1.85 × 10⁵ m/s. With one relaxation time, the current's spin polarisation is 95%, in favour of the majority spin."]}, "run_times": {"this_property": ["r²SCAN single point with band energies, 3 runs (4 atoms, 16×16×16 k-mesh, spin-polarised): from 18 s (bands at 56 k-points) to 33 s (bands at 320 k-points) on 4 vCPUs, summing to 76 s.", "BoltzTraP2, band interpolation and Boltzmann transport, 2 runs (4 atoms, 11 bands): 7 s (145 irreducible k-points) and 8 s (56 irreducible k-points) on 4 vCPUs (AMD EPYC).", "Together these used 6.1 vCPU-minutes."]}}